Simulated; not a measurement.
{"defect": "a dangling bond on Si, backed by two Si and one O", "passivant": "SH", "place": "0.6 Å into the Si from interface 2, the lower (001) face of Si under HfSiO₄", "stack": "HfSiO₄ on Si(001)", "series": ["one dangling bond's passivants (at H120, a dangling bond on Si, backed by two Si and one O) in a stack of HfSiO₄ on Si(001), by the passivant", "SH on the dangling bonds in a stack of HfSiO₄ on Si(001)"], "model": "The clean cell has 234 atoms and is 10.9 × 10.9 Å in the plane. It repeats 17 Å of Si and 16 Å of amorphous HfSiO₄, with no vacuum. The cell is a periodic stack of 17 Å of Si(001), at its own r²SCAN lattice in the plane, and 16 Å of amorphous HfSiO₄, of about 5.5 g/cm³. The channel's two faces have 24 Si–O and 4 Si–H bonds, and 2 Si–Si between their own atoms. The film has just enough oxygen to close every shell. The learned potentials NEP89 and PET-MAD melted the film and cooled it over about 160 ps, with restraints that kept the faces' chosen bonds, the layers and a small dipole, and kept it from crystallising. It was chosen from several such quenches for a clean gap and a weak field in the channel, in r²SCAN. r²SCAN made and undid 24 defects in it, to let it settle, and relaxed its atoms and its period. A real interface has many local structures, and this is only one model.", "method": "Plane-wave PAW DFT in our DFT code, with waves that fade out about a cutoff of 510 eV and end at 561, the one k-point (¼, ¼, ¼) and 0.01 eV of Gaussian smearing. The meta-GGA r²SCAN and the screened hybrid HSE06 each relaxed all the atoms, at a fixed lattice. The learned potential PET-MAD, which knows no charge, relaxed 11 starts of the bare defect and 50 with the passivant, and proposed their forms. Rough neutral single points, and then the relaxed states' orbitals, suggested which charges could be stable with the Fermi level between about -1.6 and 2.6 eV on HSE06's scale below. No charge past ±4 was tried, nor past ±2 in a cell that differs from the clean one only by an O atom or an added H. r²SCAN relaxed the likeliest forms, and any that were built by rule, with the charge +1, 0 or −1 when bare and 0 with the passivant. In each charge that the passivated one held, it also relaxed any new form among the lowest two that another learned potential found from those forms and 32 or more distortions. For the passivated defect that search had two rounds, whose starts and forms are counted together, repeats included. The second had more and other distortions, and handed up to twice as many forms to r²SCAN. HSE06 relaxed the lowest of them, and further starts. Each charge's lowest state was then solved again with a free spin and a search for lower electronic states. A charge counts only if it stays at the defect, and its periodic images are removed by this study's own solution of Komsa and Pasquarello's model for layered dielectrics. The single points are only of the charges that HSE06 holds. So small a cell can't show a shallow level. A layer's band edges are calculated apart, in the same functional on a k-mesh, and lined up by the potential at its inner atoms. They are the bulk material's, and lack a thin layer's confinement, though a monolayer's are those of the lone sheet. A crystal's have r²SCAN's shift from spin–orbit coupling, which nothing else has, and a glass's lie in the tails of its bands. No energy has vibrations or temperature.", "known_errors": "Against 10 measured activation energies of H₂'s reaction with dangling bonds and of the H's loss, with zero-point terms, HSE06 was 0.35 eV off on average (16% of their size). That missed our marks, but beat predicting no change between like cases. The others' mean misses were: HISS 0.36 eV (17%), r²SCAN 0.39 eV (18%). At the Si and Ge of a channel, its barriers counted from H₂ in the gas were on average 0.33 eV too low (21%), and its energies to free an H atom 0.48 eV too high (18%). Some of the measured barriers count from H₂ dissolved in the oxide, which could move that first error by 0.1 eV (6%) either way. Those are all in Si, SiGe, SiC or SiO₂, and no other material's, passivant's or step's energy was checked. r²SCAN's anharmonic X–H stretches were on average 2.6% from 12 measured ones, some of them on free surfaces. That failed our check, as it did no better between like cases than predicting no change. Against 10 measured levels of dangling bonds at Si and SiC under SiO₂, HSE06 was 0.58 eV off on average (28% of the gap). That failed our check, as it did no better between like cases than predicting no change. On Si its +1/0 levels were on average 0.31 eV too low (28%), and its 0/−1 levels 0.13 eV too high (12%). On SiC those of a C adatom over a second-layer C, which may not be the measured centre, were 2.01 eV too high (62%). Against 46 measured levels of main-group defects in bulk crystals, placed in the middle of such stacks' channels, HSE06 gave a value for 43, and was 0.13 eV off on average (7% of the gap). That missed our marks, but beat predicting no change between like cases. Against 24 measured levels of transition metals placed likewise, HSE06 was 0.18 eV off on average (13% of the gap). That passed our check. Against 9 measured levels in insulators, which are less surely assigned, HSE06 gave a value for 7, and was 0.54 eV off on average (8% of the insulator's calculated gap), mostly too low. That missed our marks, but beat predicting no change between like cases. Against 36 measured valence offsets at insulators, HSE06 was 0.73 eV off on average (36% of their size), mostly too low. That missed our marks, but beat predicting no change between like cases. HSE06's isotropic hyperfine couplings were a median of 22% from 9 measured ones. That missed our marks, but beat predicting no change between like cases. A 4×4 k-mesh moved r²SCAN's formation energies of seven defects by up to 0.03 eV (about 1%) in a stack on Si that is 12 Å wide, and a Si vacancy's by 0.18 eV (about 5%) in one of 11 Å. The search for forms had one round unless the method says two, and it can miss a lower one, above all in a glass. After one round, a harder search put some charge over 0.1 eV lower in r²SCAN in 18 of 70 random defects, by 0.55 eV on average (19% of those formation energies) and up to 1.3. After two, a third round did so in 8 of 50 others, by 0.47 eV on average (23% of those formation energies) and up to 1.0. A state with fewer than two unpaired electrons had our DFT code's light search for lower electronic states, and its standard one lowered none of 180 such states. In 139 defects, VASP's r²SCAN levels on the same structures differed by 0.02 eV on average (0.8% of the first layer's HSE06 gap). In 73 cases drawn at random, a wider search from another seed found a passivated form over 0.1 eV lower in r²SCAN for 21, by up to 3.44 eV (74% of its binding energy). In 69 cases, VASP's r²SCAN binding energy on the same structures differed by 0.03 eV on average (0.5%).", "notes": ["The stack was built round an H atom at this site, so a larger passivant may have less room than one that was there as the insulator grew.", "In each charge the search preferred forms in which the passivant stays as a cap on that atom. One with other bonds can be lower.", "Bare: In r²SCAN charge −1 lies 1.27 eV lower, by its relaxation alone, once the defect has moved to a site nearby, which isn't counted here.", "Bare: At a level outside the gap of Si, one of the two charges would in time give its carrier to those bands. It stays at the defect here, since this thin cell's gap is wider or its own atoms hold it.", "With the passivant: No other charge was run, as no form had an orbital at the defect that could take one in that range. This cell can't show a shallow level."], "conventions": "Edges, levels and orbitals count from each functional's own valence edge of Si, where that layer comes nearest to the bare defect. A built-in field makes that edge vary with depth, which moves any energy that changes the charge. A binding energy is what it takes to remove the passivant, and a reaction energy is negative where passivation gives energy off. A solid element has its r²SCAN structure, a dense k-mesh, and no spin unless it's Cr, Mn, Fe, Co or Ni. An energy at an edge or at mid-gap has the Fermi level there in Si, and each defect in its lowest held charge. Atoms keep their numbers in the clean stack, added ones follow those, and z runs across the layers. Each near atom is at its periodic image nearest the defect, so a bond may cross the cell's edge. An IAO charge is an atom's charge in our DFT code's intrinsic atomic orbitals.", "band_edges_eV": {"HSE06": {"Si": {"valence": 0.0, "conduction": 1.13}, "amorphous HfSiO₄": {"valence": -3.33, "conduction": 2.57}}, "HISS": {"Si": {"valence": 0.0, "conduction": 1.41}, "amorphous HfSiO₄": {"valence": -3.78, "conduction": 2.96}}, "TASK": {"Si": {"valence": 0.0, "conduction": 1.0}, "amorphous HfSiO₄": {"valence": -3.08, "conduction": 2.63}}, "r²SCAN": {"Si": {"valence": 0.0, "conduction": 0.76}, "amorphous HfSiO₄": {"valence": -2.79, "conduction": 1.96}}, "G₀W₀ from HSE06, in the bulk crystal, on HSE06's scale, with no like correction to the defect's levels": {"known_error": "G₀W₀'s edges aren't shown to be better than the hybrids'. It has no vertex terms or vibrations, its gap of Si is 1.41 eV, or 26% over the 1.12 measured at room temperature, and a start from r²SCAN made seven crystals' gaps 6 to 15% narrower.", "Si": {"valence": -0.55, "conduction": 0.86}}}, "binding_energy_eV": {"against a free SH radical": {"with both in charge 0": {"HSE06": 2.68, "HISS": 2.74, "r²SCAN": 2.77}, "at the valence edge": {"HSE06": 2.31, "HISS": 2.26, "r²SCAN": 2.68}, "at mid-gap": {"HSE06": 2.68, "HISS": 2.74, "r²SCAN": 2.77}, "at the conduction edge": {"HSE06": 2.68, "HISS": 2.74, "r²SCAN": 2.77}}}, "reaction_energy_at_mid-gap_eV": {"exchanging atoms with orthorhombic S₈ and H₂ molecules": {"HSE06": -1.33, "HISS": -1.5, "r²SCAN": -1.33}, "from H₂S, giving off 1/2 H₂": {"HSE06": -0.91, "HISS": -1.0, "r²SCAN": -1.04}}, "effect on the gap of Si": {"bare, it has a deep level in the gap; with the passivant, it is neutral across the gap": ["HSE06", "HISS", "r²SCAN"]}, "lowest_held_charges_as_the_Fermi_level_rises_through_that_gap": {"bare": {"HSE06": ["+1", "0"], "HISS": ["+1", "0"], "TASK": ["+1", "0"], "r²SCAN": ["+1", "0"]}, "passivated": {"HSE06": ["0"], "HISS": ["0"], "r²SCAN": ["0"]}}, "charge_transition_levels_eV": {"bare": {"+1/0": {"HSE06": 0.37, "HISS": 0.48, "TASK": 0.12, "r²SCAN": 0.09}, "0/−1": {"HSE06": 1.14, "HISS": 1.45, "TASK": 1.12, "r²SCAN": 0.89}}, "passivated": "No deep level was found."}, "agreement_of_the_functionals": {"spread_of_the_binding_energy_at_mid-gap": "0.09 eV, or 3% of HSE06's binding energy", "all_give_the_reaction_with_the_elements_one_sign": true, "all_give_one_effect_on_the_gap": true}, "bare_at_mid-gap_in_HSE06": [{"charge": "0", "net_spin_moment_mu_B": 1, "atoms": [{"atom": "Si2", "bonds_angstrom": {"O117": 1.652, "Si9": 2.321, "Si10": 2.326}, "bond_angles_degrees": [105.7, 106.3, 115.7], "iao_charge": 0.51, "iao_charge_in_the_clean_stack": 0.67}], "largest_move_of_a_host_atom_angstrom": {"within 5 Å": 0.26, "beyond": 0.12}, "hirshfeld_spins": {"Si2": 0.55}, "hyperfine_couplings_MHz": [{"atom": "Si2", "isotope": "Si-29", "isotropic": -427.2, "principal_values": [-559.9, -362.3, -359.4]}, {"atom": "Si10", "isotope": "Si-29", "isotropic": -40.1, "principal_values": [-53.1, -34.9, -32.3]}, {"atom": "Si9", "isotope": "Si-29", "isotropic": -35.3, "principal_values": [-48.6, -29.6, -27.7]}, {"atom": "O117", "isotope": "O-17", "isotropic": -30.6, "principal_values": [-44.6, -24.0, -23.3]}], "localised_orbitals": [{"eV": -0.06, "spin": "up", "filling": 1.0, "share_on_the_near_atoms": 0.77, "largest_shares": {"Si2": 0.39, "Si9": 0.08, "Si10": 0.07}}], "included_correction_for_periodic_images_eV": 0.0}], "passivated_in_HSE06": [{"charge": "0", "net_spin_moment_mu_B": 0, "atoms": [{"atom": "S235", "bonds_angstrom": {"H236": 1.344, "Si2": 2.173}, "bond_angles_degrees": [94.8], "iao_charge": -0.22}, {"atom": "H236", "bonds_angstrom": {"S235": 1.344}, "iao_charge": 0.12}, {"atom": "Si2", "bonds_angstrom": {"O117": 1.643, "S235": 2.173, "Si10": 2.293, "Si9": 2.315}, "bond_angles_degrees": [92.9, 105.2, 109.6, 112.1, 117.3, 120.1], "iao_charge": 0.72, "iao_charge_in_the_clean_stack": 0.67}], "new_bonds_angstrom": {"Si2–S235": 2.17, "S235–H236": 1.34}, "largest_move_of_a_host_atom_angstrom": {"within 5 Å": 0.28, "beyond": 0.14}, "included_correction_for_periodic_images_eV": 0.0, "near_atoms_angstrom": {"S235": [0.23, -0.66, -0.43], "H236": [1.09, 0.36, -0.33], "Si2": [-1.32, 0.29, 0.76], "Si10": [0.18, 1.6, 1.89], "O117": [-2.4, 1.25, -0.04], "O148": [-0.04, 0.61, -3.06], "O125": [1.5, 2.64, -1.22], "Si7": [1.13, 3.14, 0.29], "O210": [-0.87, -2.24, -2.39], "Si21": [1.53, 0.04, 3.03], "Si228": [-0.12, -1.04, -3.24], "Si9": [-2.62, -1.25, 1.9], "Si13": [2.8, -1.43, 1.63], "Si5": [1.93, -3.31, 0.3], "O124": [3.72, 0.5, -0.84], "O123": [1.42, -3.41, -1.24], "Hf225": [1.24, 2.33, -3.14], "Si3": [-3.39, 2.53, 0.32], "O130": [2.82, 1.11, -3.25], "Si6": [4.42, -0.16, 0.49], "Si17": [-3.97, 0.2, 3.14]}}], "hydrogen's_vibrations_in_r²SCAN": {"charge": "0", "stretches_with_only_that_bond's_atoms_moving_per_cm": [{"bond": "S235–H236", "length_angstrom": 1.346, "with_H": {"harmonic": 2629, "anharmonic_fundamental": 2523}, "with_D": {"harmonic": 1888, "anharmonic_fundamental": 1833}}]}, "higher_forms_with_the_passivant": {"charge 0": {"r²SCAN": [{"eV_higher": 0.08, "net_spin_moment_mu_B": 0, "new_bonds_angstrom": {"Si2–S235": 2.15, "S235–H236": 1.34}}]}}, "run_times": ["r²SCAN relaxation in our DFT code, 11 runs (233 to 234 atoms): 97 to 371 s each on 16 vCPUs (AMD EPYC, Intel Xeon).", "search of the defect's forms with the learned potential PET-MAD, 3 runs (233 to 235 atoms): 222 to 333 s each on 16 vCPUs (AMD EPYC, Intel Xeon).", "r²SCAN single point with a search for lower states in our DFT code, 4 runs (233 to 234 atoms): 191 to 677 s each on 16 vCPUs (AMD EPYC, Intel Xeon).", "r²SCAN rough single points on the proposed forms in our DFT code, 3 runs (233 to 235 atoms): 41 to 223 s each on 16 vCPUs (AMD EPYC 9755, Intel Xeon).", "HSE06 relaxation in our DFT code (234 atoms): 419 s on 16 vCPUs (AMD EPYC).", "HSE06 single point with a search for lower states in our DFT code, 4 runs (233 to 234 atoms): 40 to 49 s each on one H200.", "HSE06 relaxation in our DFT code, 3 runs (233 atoms): 18 to 22 s each on one H200.", "HISS single point with a search for lower states in our DFT code, 3 runs (233 atoms): 57 to 66 s each on one H200.", "HISS single point with a search for lower states in our DFT code, 2 runs (234 to 235 atoms): 67 to 94 s each on one H100.", "TASK single point with a search for lower states in our DFT code, 4 runs (233 to 234 atoms): 207 to 873 s each on 16 vCPUs (AMD EPYC, Intel Xeon).", "r²SCAN relaxation in our DFT code, 5 runs (235 atoms): 13 to 15 s each on one H100.", "relaxations with a learned potential, and not DFT, 2 runs (235 atoms): 7 to 13 s each on one shared H100.", "r²SCAN single point with a search for lower states in our DFT code (235 atoms): 15 s on one H100.", "HSE06 relaxation in our DFT code (235 atoms): 19 s on one H100.", "HSE06 single point with a search for lower states in our DFT code (235 atoms): 49 s on one H100.", "r²SCAN displacements of hydrogen in our DFT code (235 atoms): 379 s on 16 vCPUs (Intel Xeon 6975P-C)."]}